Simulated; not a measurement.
{"material": "amorphous Y₂O₃ on 4H-SiC", "family": "amorphous insulators on GaN and silicon carbide", "design": {"channel": "4H-SiC", "host": "Y", "guest": null, "share": 0.3, "nitrogen": 0}, "what": "one periodic stack of amorphous Y₂O₃ and 4H-SiC(0001), with two interfaces", "formula": "Y36C120H24O66Si120", "method": "Quenched from the melt with the learned potential PET-MAD, and partly relaxed in r²SCAN with the channel's inner planes held. The barriers use this stack's line-up, HSE06 edges for the channel, and dielectric-dependent PBE0 edges for the vibrating glass. The channel is two mirrored halves, whose backs are capped with hydrogen and face each other across a gap.", "check_against_measurements": {"summary": "Barriers for holes were compared with 18 photoemission values from three groups, mostly of simple oxides on GaN. A change of insulator within one group's values was 0.63 eV off, against 1.03 eV for predicting no change, but among the metal oxides alone it was hardly better than predicting no change. Barriers for electrons failed the same check (1.6 eV off, no better than no change), and oxynitrides, the interface's own dipole and the other properties are unchecked.", "properties": {"barrier for holes": {"bar": "missed, with an error in a change of 0.63 eV, where 0.5 was allowed and predicting no change gives 1.03", "least_change_taken_as_resolved": "0.65 eV"}}, "failed": {"barrier for electrons": "an error in a change of 1.63 eV, against a bar of 0.50 and 1.60 for predicting no change"}}, "caveats": ["The hybrid's gaps of these glasses can miss those of real films by about 2 eV either way. Silica's is 9.9 eV against a measured 8.9 (Afanas'ev and Stesmans, 2000), and MgO's barriers on GaN are 2.3 eV for holes and 0.1 for electrons, against a measured 1.2 and 2.8 (Supardan and colleagues, 2019)."], "caution": "Some of these results are doubtful; see the notes after them.", "quench_ps": 13.8, "barriers_ev": {"electrons": 0.088, "holes": 2.235}, "r2scan_gap_at_one_k_point_ev": 1.619, "largest_force_left_ev_angstrom": 0.107, "structure_from_learned_potential": {"lattice_angstrom": [[9.228, 5.328, 0.0], [-9.228, 5.328, 0.0], [0.0, 0.0, 44.935]], "sites_fractional": [["Si", 0.0, 0.5025, 0.6091], ["Si", 0.1711, 0.8364, 0.6102], ["Si", 0.0006, 0.0008, 0.6103], ["Si", 0.1703, 0.3326, 0.6095], ["Si", 0.3279, 0.6618, 0.6096], ["Si", 0.3363, 0.1683, 0.6112], ["Si", 0.503, 0.5035, 0.6119], ["Si", 0.668, 0.8328, 0.6098], ["Si", 0.5066, 0.0001, 0.6114], ["Si", 0.6697, 0.3335, 0.6107], ["Si", 0.8365, 0.6704, 0.6087], ["Si", 0.8385, 0.1699, 0.6093], ["C", 0.1665, 0.6684, 0.5954], ["C", 0.3393, 0.0026, 0.5972], ["C", 0.1687, 0.1656, 0.5963], ["C", 0.3358, 0.4998, 0.5961], ["C", 0.4991, 0.831, 0.5968], ["C", 0.5018, 0.3353, 0.5972], ["C", 0.6679, 0.6673, 0.5959], ["C", 0.8344, 0.0002, 0.5959], ["C", 0.6691, 0.1667, 0.5962], ["C", 0.8336, 0.501, 0.5957], ["C", 0.0045, 0.8368, 0.5957], ["C", 0.0047, 0.3369, 0.5958], ["Si", 0.1665, 0.6671, 0.5537], ["Si", 0.3347, 0.0007, 0.5545], ["Si", 0.1671, 0.1663, 0.5541], ["Si", 0.334, 0.4999, 0.554], ["Si", 0.4997, 0.8331, 0.5543], ["Si", 0.5001, 0.3338, 0.5546], ["Si", 0.6664, 0.6664, 0.5539], ["Si", 0.8334, 0.9998, 0.5539], ["Si", 0.6665, 0.1664, 0.5542], ["Si", 0.833, 0.4999, 0.5538], ["Si", 0.001, 0.8342, 0.5538], ["Si", 0.0009, 0.3341, 0.5538], ["C", 0.1667, 0.5, 0.5399], ["C", 0.3333, 0.8333, 0.5399], ["C", 0.1667, 1.0, 0.5399], ["C", 0.3333, 0.3333, 0.5399], ["C", 0.5, 0.6667, 0.5399], ["C", 0.5, 0.1667, 0.5399], ["C", 0.6667, 0.5, 0.5399], ["C", 0.8333, 0.8333, 0.5399], ["C", 0.6667, 1.0, 0.5399], ["C", 0.8333, 0.3333, 0.5399], ["C", 0.0, 0.6667, 0.5399], ["C", 0.0, 0.1667, 0.5399], ["Si", 0.1667, 0.5, 0.4978], ["Si", 0.3333, 0.8333, 0.4978], ["Si", 0.1667, 1.0, 0.4978], ["Si", 0.3333, 0.3333, 0.4978], ["Si", 0.5, 0.6667, 0.4978], ["Si", 0.5, 0.1667, 0.4978], ["Si", 0.6667, 0.5, 0.4978], ["Si", 0.8333, 0.8333, 0.4978], ["Si", 0.6667, 1.0, 0.4978], ["Si", 0.8333, 0.3333, 0.4978], ["Si", 0.0, 0.6667, 0.4978], ["Si", 0.0, 0.1667, 0.4978], ["C", 0.1667, 0.6667, 0.4838], ["C", 0.3333, 0.0, 0.4838], ["C", 0.1667, 0.1667, 0.4838], ["C", 0.3333, 0.5, 0.4838], ["C", 0.5, 0.8333, 0.4838], ["C", 0.5, 0.3333, 0.4838], ["C", 0.6667, 0.6667, 0.4838], ["C", 0.8333, 0.0, 0.4838], ["C", 0.6667, 0.1667, 0.4838], ["C", 0.8333, 0.5, 0.4838], ["C", 0.0, 0.8333, 0.4838], ["C", 0.0, 0.3333, 0.4838], ["Si", 0.1667, 0.6667, 0.4418], ["Si", 0.3333, 0.0, 0.4418], ["Si", 0.1667, 0.1667, 0.4418], ["Si", 0.3333, 0.5, 0.4418], ["Si", 0.5, 0.8333, 0.4418], ["Si", 0.5, 0.3333, 0.4418], ["Si", 0.6667, 0.6667, 0.4418], ["Si", 0.8333, 0.0, 0.4418], ["Si", 0.6667, 0.1667, 0.4418], ["Si", 0.8333, 0.5, 0.4418], ["Si", 0.0, 0.8333, 0.4418], ["Si", 0.0, 0.3333, 0.4418], ["C", 1.0, 0.5, 0.4279], ["C", 0.1667, 0.8333, 0.4279], ["C", 0.0, 0.0, 0.4279], ["C", 0.1667, 0.3333, 0.4279], ["C", 0.3333, 0.6667, 0.4279], ["C", 0.3333, 0.1667, 0.4279], ["C", 0.5, 0.5, 0.4279], ["C", 0.6667, 0.8333, 0.4279], ["C", 0.5, 1.0, 0.4279], ["C", 0.6667, 0.3333, 0.4279], ["C", 0.8333, 0.6667, 0.4279], ["C", 0.8333, 0.1667, 0.4279], ["Si", 1.0, 0.5, 0.3857], ["Si", 0.1667, 0.8333, 0.3857], ["Si", 0.0, 0.0, 0.3857], ["Si", 0.1667, 0.3333, 0.3857], ["Si", 0.3333, 0.6667, 0.3857], ["Si", 0.3333, 0.1667, 0.3857], ["Si", 0.5, 0.5, 0.3857], ["Si", 0.6667, 0.8333, 0.3857], ["Si", 0.5, 1.0, 0.3857], ["Si", 0.6667, 0.3333, 0.3857], ["Si", 0.8333, 0.6667, 0.3857], ["Si", 0.8333, 0.1667, 0.3857], ["C", 0.1667, 0.6667, 0.3717], ["C", 0.3333, 0.0, 0.3717], ["C", 0.1667, 0.1667, 0.3717], ["C", 0.3333, 0.5, 0.3717], ["C", 0.5, 0.8333, 0.3717], ["C", 0.5, 0.3333, 0.3717], ["C", 0.6667, 0.6667, 0.3717], ["C", 0.8333, 0.0, 0.3717], ["C", 0.6667, 0.1667, 0.3717], ["C", 0.8333, 0.5, 0.3717], ["C", 0.0, 0.8333, 0.3717], ["C", 0.0, 0.3333, 0.3717], ["H", 0.1667, 0.6667, 0.3479], ["H", 0.3333, 0.0, 0.3479], ["H", 0.1667, 0.1667, 0.3479], ["H", 0.3333, 0.5, 0.3479], ["H", 0.5, 0.8333, 0.3479], ["H", 0.5, 0.3333, 0.3479], ["H", 0.6667, 0.6667, 0.3479], ["H", 0.8333, 0.0, 0.3479], ["H", 0.6667, 0.1667, 0.3479], ["H", 0.8333, 0.5, 0.3479], ["H", 0.0, 0.8333, 0.3479], ["H", 0.0, 0.3333, 0.3479], ["Si", 0.9937, 0.4943, 0.9982], ["Si", 0.1689, 0.8416, 0.9987], ["Si", 0.9991, 0.0048, 0.9979], ["Si", 0.1633, 0.3368, 0.0006], ["Si", 0.3311, 0.668, 0.0087], ["Si", 0.3316, 0.171, 0.9989], ["Si", 0.4988, 0.5037, 0.999], ["Si", 0.6613, 0.8283, 0.9997], ["Si", 0.4986, 0.0025, 0.9999], ["Si", 0.665, 0.3345, 0.0], ["Si", 0.8359, 0.6695, 0.9983], ["Si", 0.8272, 0.1632, 0.0008], ["C", 0.1621, 0.6671, 0.0125], ["C", 0.3328, 0.0039, 0.0139], ["C", 0.1648, 0.1692, 0.0136], ["C", 0.3334, 0.5021, 0.0149], ["C", 0.4987, 0.8347, 0.0146], ["C", 0.4984, 0.3367, 0.0133], ["C", 0.667, 0.6662, 0.0135], ["C", 0.8292, 0.9966, 0.0135], ["C", 0.6639, 0.1678, 0.0146], ["C", 0.8332, 0.5019, 0.0135], ["C", 0.0006, 0.8373, 0.0126], ["C", 0.9951, 0.3322, 0.0142], ["Si", 0.1647, 0.6667, 0.0564], ["Si", 0.3331, 0.0014, 0.0557], ["Si", 0.1659, 0.1663, 0.0556], ["Si", 0.3339, 0.4996, 0.0571], ["Si", 0.5008, 0.8344, 0.057], ["Si", 0.4999, 0.3339, 0.0556], ["Si", 0.6675, 0.6664, 0.0556], ["Si", 0.8332, 0.9991, 0.0556], ["Si", 0.6662, 0.1673, 0.0562], ["Si", 0.8331, 0.5001, 0.0556], ["Si", 0.0001, 0.8346, 0.0552], ["Si", 0.9984, 0.3327, 0.056], ["C", 0.1667, 0.5, 0.0699], ["C", 0.3333, 0.8333, 0.0699], ["C", 0.1667, 1.0, 0.0699], ["C", 0.3333, 0.3333, 0.0699], ["C", 0.5, 0.6667, 0.0699], ["C", 0.5, 0.1667, 0.0699], ["C", 0.6667, 0.5, 0.0699], ["C", 0.8333, 0.8333, 0.0699], ["C", 0.6667, 1.0, 0.0699], ["C", 0.8333, 0.3333, 0.0699], ["C", 0.0, 0.6667, 0.0699], ["C", 0.0, 0.1667, 0.0699], ["Si", 0.1667, 0.5, 0.1121], ["Si", 0.3333, 0.8333, 0.1121], ["Si", 0.1667, 1.0, 0.1121], ["Si", 0.3333, 0.3333, 0.1121], ["Si", 0.5, 0.6667, 0.1121], ["Si", 0.5, 0.1667, 0.1121], ["Si", 0.6667, 0.5, 0.1121], ["Si", 0.8333, 0.8333, 0.1121], ["Si", 0.6667, 1.0, 0.1121], ["Si", 0.8333, 0.3333, 0.1121], ["Si", 0.0, 0.6667, 0.1121], ["Si", 0.0, 0.1667, 0.1121], ["C", 0.1667, 0.6667, 0.1261], ["C", 0.3333, 0.0, 0.1261], ["C", 0.1667, 0.1667, 0.1261], ["C", 0.3333, 0.5, 0.1261], ["C", 0.5, 0.8333, 0.1261], ["C", 0.5, 0.3333, 0.1261], ["C", 0.6667, 0.6667, 0.1261], ["C", 0.8333, 0.0, 0.1261], ["C", 0.6667, 0.1667, 0.1261], ["C", 0.8333, 0.5, 0.1261], ["C", 0.0, 0.8333, 0.1261], ["C", 0.0, 0.3333, 0.1261], ["Si", 0.1667, 0.6667, 0.1681], ["Si", 0.3333, 0.0, 0.1681], ["Si", 0.1667, 0.1667, 0.1681], ["Si", 0.3333, 0.5, 0.1681], ["Si", 0.5, 0.8333, 0.1681], ["Si", 0.5, 0.3333, 0.1681], ["Si", 0.6667, 0.6667, 0.1681], ["Si", 0.8333, 0.0, 0.1681], ["Si", 0.6667, 0.1667, 0.1681], ["Si", 0.8333, 0.5, 0.1681], ["Si", 0.0, 0.8333, 0.1681], ["Si", 0.0, 0.3333, 0.1681], ["C", 1.0, 0.5, 0.182], ["C", 0.1667, 0.8333, 0.182], ["C", 0.0, 0.0, 0.182], ["C", 0.1667, 0.3333, 0.182], ["C", 0.3333, 0.6667, 0.182], ["C", 0.3333, 0.1667, 0.182], ["C", 0.5, 0.5, 0.182], ["C", 0.6667, 0.8333, 0.182], ["C", 0.5, 1.0, 0.182], ["C", 0.6667, 0.3333, 0.182], ["C", 0.8333, 0.6667, 0.182], ["C", 0.8333, 0.1667, 0.182], ["Si", 1.0, 0.5, 0.2241], ["Si", 0.1667, 0.8333, 0.2241], ["Si", 0.0, 0.0, 0.2241], ["Si", 0.1667, 0.3333, 0.2241], ["Si", 0.3333, 0.6667, 0.2241], ["Si", 0.3333, 0.1667, 0.2241], ["Si", 0.5, 0.5, 0.2241], ["Si", 0.6667, 0.8333, 0.2241], ["Si", 0.5, 1.0, 0.2241], ["Si", 0.6667, 0.3333, 0.2241], ["Si", 0.8333, 0.6667, 0.2241], ["Si", 0.8333, 0.1667, 0.2241], ["C", 0.1667, 0.6667, 0.2382], ["C", 0.3333, 0.0, 0.2382], ["C", 0.1667, 0.1667, 0.2382], ["C", 0.3333, 0.5, 0.2382], ["C", 0.5, 0.8333, 0.2382], ["C", 0.5, 0.3333, 0.2382], ["C", 0.6667, 0.6667, 0.2382], ["C", 0.8333, 0.0, 0.2382], ["C", 0.6667, 0.1667, 0.2382], ["C", 0.8333, 0.5, 0.2382], ["C", 0.0, 0.8333, 0.2382], ["C", 0.0, 0.3333, 0.2382], ["H", 0.1667, 0.6667, 0.262], ["H", 0.3333, 0.0, 0.262], ["H", 0.1667, 0.1667, 0.262], ["H", 0.3333, 0.5, 0.262], ["H", 0.5, 0.8333, 0.262], ["H", 0.5, 0.3333, 0.262], ["H", 0.6667, 0.6667, 0.262], ["H", 0.8333, 0.0, 0.262], ["H", 0.6667, 0.1667, 0.262], ["H", 0.8333, 0.5, 0.262], ["H", 0.0, 0.8333, 0.262], ["H", 0.0, 0.3333, 0.262], ["O", 0.7819, 0.6177, 0.699], ["Y", 0.422, 0.6415, 0.8005], ["Y", 0.2626, 0.7386, 0.8647], ["O", 0.6672, 0.3375, 0.9636], ["O", 0.5579, 0.9478, 0.8367], ["O", 0.6672, 0.8289, 0.6465], ["Y", 0.0465, 0.5443, 0.8037], ["O", 0.0878, 0.934, 0.7004], ["O", 0.8414, 0.669, 0.9617], ["Y", 0.0612, 0.6747, 0.9305], ["O", 0.5294, 0.6369, 0.7564], ["O", 0.1777, 0.8388, 0.6469], ["O", 0.847, 0.6858, 0.6449], ["O", 0.3659, 0.2922, 0.7059], ["Y", 0.3709, 0.0316, 0.9324], ["O", 0.1752, 0.3619, 0.9657], ["O", 0.9853, 0.2984, 0.8017], ["Y", 0.7236, 0.1161, 0.6825], ["Y", 0.6008, 0.4282, 0.8055], ["O", 0.3095, 0.549, 0.7075], ["Y", 0.1578, 0.1664, 0.6796], ["O", 0.1045, 0.991, 0.8051], ["Y", 0.748, 0.125, 0.8081], ["O", 0.1301, 0.1941, 0.7537], ["O", 0.3566, 0.8299, 0.7012], ["O", 0.8778, 0.8248, 0.8556], ["O", 0.6463, 0.4109, 0.7561], ["O", 0.8421, 0.4991, 0.9091], ["Y", 0.9945, 0.2942, 0.7467], ["Y", 0.5642, 0.1801, 0.7492], ["O", 0.2781, 0.4288, 0.904], ["O", 0.5798, 0.1687, 0.9086], ["O", 0.9962, 0.001, 0.6471], ["O", 0.2884, 0.7351, 0.9146], ["O", 0.5163, 0.9946, 0.6488], ["O", 0.1767, 0.8481, 0.9625], ["O", 0.2571, 0.7147, 0.8146], ["O", 0.5741, 0.367, 0.8527], ["O", 0.5094, 0.513, 0.6485], ["O", 0.6294, 0.8589, 0.903], ["Y", 0.8676, 0.804, 0.8062], ["Y", 0.1264, 0.9855, 0.8634], ["O", 0.3286, 0.1734, 0.9626], ["Y", 0.015, 0.3132, 0.8677], ["O", 0.9973, 0.2386, 0.7], ["Y", 0.6624, 0.5077, 0.9348], ["Y", 0.0024, 0.6756, 0.6752], ["O", 0.3354, 0.0212, 0.757], ["O", 0.9963, 0.0185, 0.9615], ["Y", 0.2522, 0.7014, 0.7402], ["Y", 0.1499, 0.2199, 0.8038], ["O", 0.9878, 0.4887, 0.9619], ["Y", 0.1211, 0.4519, 0.6764], ["Y", 0.7965, 0.2888, 0.9306], ["O", 0.6738, 0.3325, 0.6468], ["Y", 0.5622, 0.1536, 0.8608], ["O", 0.4058, 0.6355, 0.8544], ["Y", 0.3692, 0.9462, 0.8023], ["Y", 0.3534, 0.0042, 0.6786], ["O", 0.945, 0.1968, 0.9104], ["Y", 0.3593, 0.4274, 0.7425], ["Y", 0.8649, 0.5963, 0.8645], ["Y", 0.5743, 0.3973, 0.6795], ["O", 0.3053, 0.641, 0.6458], ["O", 0.8661, 0.8115, 0.7549], ["O", 0.045, 0.5297, 0.854], ["O", 0.5843, 0.58, 0.8978], ["O", 0.4981, 0.9951, 0.9646], ["O", 0.2318, 0.09, 0.904], ["O", 0.0222, 0.5448, 0.7129], ["Y", 0.8511, 0.6025, 0.7432], ["O", 0.0001, 0.5129, 0.6458], ["O", 0.1584, 0.2288, 0.8525], ["Y", 0.114, 0.9674, 0.751], ["O", 0.2003, 0.5035, 0.7672], ["O", 0.4945, 0.5151, 0.9627], ["O", 0.6249, 0.6461, 0.8201], ["O", 0.69, 0.9035, 0.7031], ["Y", 0.6449, 0.8118, 0.857], ["Y", 0.4486, 0.6593, 0.9245], ["O", 0.8131, 0.1517, 0.9648], ["O", 0.4652, 0.8453, 0.7711], ["O", 0.852, 0.5748, 0.8118], ["O", 0.3216, 0.9746, 0.851], ["O", 0.7939, 0.222, 0.8535], ["O", 0.0751, 0.7166, 0.7644], ["O", 0.3336, 0.1661, 0.6484], ["O", 0.0705, 0.7654, 0.8843], ["O", 0.8494, 0.1786, 0.6451], ["Y", 0.8314, 0.8378, 0.6777], ["O", 0.1731, 0.3252, 0.6461], ["Y", 0.1735, 0.2283, 0.931], ["Y", 0.8009, 0.9796, 0.9348], ["Y", 0.408, 0.4352, 0.8665], ["O", 0.7775, 0.9438, 0.7991], ["O", 0.5683, 0.1779, 0.7003], ["O", 0.3734, 0.3956, 0.7984], ["Y", 0.47, 0.7339, 0.6785], ["Y", 0.6764, 0.8702, 0.7529], ["O", 0.5681, 0.1809, 0.8017], ["O", 0.6388, 0.8139, 0.9638], ["O", 0.7577, 0.1468, 0.7531]]}, "structure_after_r2scan": {"lattice_angstrom": [[9.228, 5.328, 0.0], [-9.228, 5.328, 0.0], [0.0, 0.0, 44.935]], "sites_fractional": [["Si", 0.9996, 0.5014, 0.6085], ["Si", 0.1703, 0.8353, 0.6093], ["Si", 0.9995, 0.9998, 0.61], ["Si", 0.1697, 0.332, 0.6096], ["Si", 0.3265, 0.661, 0.6094], ["Si", 0.336, 0.1671, 0.6113], ["Si", 0.5025, 0.5036, 0.612], ["Si", 0.6669, 0.8343, 0.6094], ["Si", 0.5029, 0.999, 0.61], ["Si", 0.6688, 0.333, 0.6104], ["Si", 0.8349, 0.6691, 0.608], ["Si", 0.8385, 0.171, 0.6096], ["C", 0.1658, 0.6676, 0.5951], ["C", 0.3372, 0.0022, 0.5965], ["C", 0.1683, 0.165, 0.5965], ["C", 0.3352, 0.4992, 0.5962], ["C", 0.4975, 0.8302, 0.5964], ["C", 0.5011, 0.3352, 0.5974], ["C", 0.6668, 0.6678, 0.5959], ["C", 0.8341, 0.0011, 0.5959], ["C", 0.6685, 0.1664, 0.5961], ["C", 0.8329, 0.5002, 0.5955], ["C", 0.0032, 0.8358, 0.5955], ["C", 0.0043, 0.3362, 0.5957], ["Si", 0.1664, 0.6668, 0.5535], ["Si", 0.3342, 0.0007, 0.5541], ["Si", 0.1671, 0.1661, 0.5542], ["Si", 0.334, 0.4997, 0.5541], ["Si", 0.4993, 0.8326, 0.5541], ["Si", 0.4999, 0.3338, 0.5547], ["Si", 0.666, 0.6664, 0.5539], ["Si", 0.8334, 0.0, 0.554], ["Si", 0.6667, 0.1664, 0.5541], ["Si", 0.833, 0.4997, 0.5537], ["Si", 0.0008, 0.8341, 0.5537], ["Si", 0.0009, 0.3339, 0.5538], ["C", 0.1667, 0.5, 0.5399], ["C", 0.3333, 0.8333, 0.5399], ["C", 0.1667, 1.0, 0.5399], ["C", 0.3333, 0.3333, 0.5399], ["C", 0.5, 0.6667, 0.5399], ["C", 0.5, 0.1667, 0.5399], ["C", 0.6667, 0.5, 0.5399], ["C", 0.8333, 0.8333, 0.5399], ["C", 0.6667, 1.0, 0.5399], ["C", 0.8333, 0.3333, 0.5399], ["C", 0.0, 0.6667, 0.5399], ["C", 0.0, 0.1667, 0.5399], ["Si", 0.1667, 0.5, 0.4978], ["Si", 0.3333, 0.8333, 0.4978], ["Si", 0.1667, 1.0, 0.4978], ["Si", 0.3333, 0.3333, 0.4978], ["Si", 0.5, 0.6667, 0.4978], ["Si", 0.5, 0.1667, 0.4978], ["Si", 0.6667, 0.5, 0.4978], ["Si", 0.8333, 0.8333, 0.4978], ["Si", 0.6667, 1.0, 0.4978], ["Si", 0.8333, 0.3333, 0.4978], ["Si", 0.0, 0.6667, 0.4978], ["Si", 0.0, 0.1667, 0.4978], ["C", 0.1667, 0.6667, 0.4838], ["C", 0.3333, 0.0, 0.4838], ["C", 0.1667, 0.1667, 0.4838], ["C", 0.3333, 0.5, 0.4838], ["C", 0.5, 0.8333, 0.4838], ["C", 0.5, 0.3333, 0.4838], ["C", 0.6667, 0.6667, 0.4838], ["C", 0.8333, 0.0, 0.4838], ["C", 0.6667, 0.1667, 0.4838], ["C", 0.8333, 0.5, 0.4838], ["C", 0.0, 0.8333, 0.4838], ["C", 0.0, 0.3333, 0.4838], ["Si", 0.1667, 0.6667, 0.4418], ["Si", 0.3333, 0.0, 0.4418], ["Si", 0.1667, 0.1667, 0.4418], ["Si", 0.3333, 0.5, 0.4418], ["Si", 0.5, 0.8333, 0.4418], ["Si", 0.5, 0.3333, 0.4418], ["Si", 0.6667, 0.6667, 0.4418], ["Si", 0.8333, 0.0, 0.4418], ["Si", 0.6667, 0.1667, 0.4418], ["Si", 0.8333, 0.5, 0.4418], ["Si", 0.0, 0.8333, 0.4418], ["Si", 0.0, 0.3333, 0.4418], ["C", 1.0, 0.5, 0.4279], ["C", 0.1667, 0.8333, 0.4279], ["C", 0.0, 0.0, 0.4279], ["C", 0.1667, 0.3333, 0.4279], ["C", 0.3333, 0.6667, 0.4279], ["C", 0.3333, 0.1667, 0.4279], ["C", 0.5, 0.5, 0.4279], ["C", 0.6667, 0.8333, 0.4279], ["C", 0.5, 1.0, 0.4279], ["C", 0.6667, 0.3333, 0.4279], ["C", 0.8333, 0.6667, 0.4279], ["C", 0.8333, 0.1667, 0.4279], ["Si", 1.0, 0.5, 0.3857], ["Si", 0.1667, 0.8333, 0.3857], ["Si", 0.0, 0.0, 0.3857], ["Si", 0.1667, 0.3333, 0.3857], ["Si", 0.3333, 0.6667, 0.3857], ["Si", 0.3333, 0.1667, 0.3857], ["Si", 0.5, 0.5, 0.3857], ["Si", 0.6667, 0.8333, 0.3857], ["Si", 0.5, 1.0, 0.3857], ["Si", 0.6667, 0.3333, 0.3857], ["Si", 0.8333, 0.6667, 0.3857], ["Si", 0.8333, 0.1667, 0.3857], ["C", 0.1667, 0.6667, 0.3717], ["C", 0.3333, 0.0, 0.3717], ["C", 0.1667, 0.1667, 0.3717], ["C", 0.3333, 0.5, 0.3717], ["C", 0.5, 0.8333, 0.3717], ["C", 0.5, 0.3333, 0.3717], ["C", 0.6667, 0.6667, 0.3717], ["C", 0.8333, 0.0, 0.3717], ["C", 0.6667, 0.1667, 0.3717], ["C", 0.8333, 0.5, 0.3717], ["C", 0.0, 0.8333, 0.3717], ["C", 0.0, 0.3333, 0.3717], ["H", 0.1667, 0.6667, 0.3479], ["H", 0.3333, 0.0, 0.3479], ["H", 0.1667, 0.1667, 0.3479], ["H", 0.3333, 0.5, 0.3479], ["H", 0.5, 0.8333, 0.3479], ["H", 0.5, 0.3333, 0.3479], ["H", 0.6667, 0.6667, 0.3479], ["H", 0.8333, 0.0, 0.3479], ["H", 0.6667, 0.1667, 0.3479], ["H", 0.8333, 0.5, 0.3479], ["H", 0.0, 0.8333, 0.3479], ["H", 0.0, 0.3333, 0.3479], ["Si", 0.9934, 0.4916, 0.9982], ["Si", 0.1681, 0.8372, 0.9985], ["Si", 0.9997, 0.002, 0.9983], ["Si", 0.1644, 0.3352, 0.9997], ["Si", 0.3311, 0.6662, 0.0088], ["Si", 0.3322, 0.1687, 0.9992], ["Si", 0.501, 0.5029, 0.0], ["Si", 0.6612, 0.8264, 0.0006], ["Si", 0.4988, 0.9986, 0.0003], ["Si", 0.6646, 0.3313, 0.9996], ["Si", 0.8338, 0.6658, 0.9979], ["Si", 0.8281, 0.1613, 0.0008], ["C", 0.1618, 0.6645, 0.0126], ["C", 0.3325, 0.0011, 0.0137], ["C", 0.1656, 0.1678, 0.0134], ["C", 0.333, 0.5, 0.0148], ["C", 0.4985, 0.8324, 0.0153], ["C", 0.4989, 0.3343, 0.0134], ["C", 0.6682, 0.6652, 0.0141], ["C", 0.8301, 0.9955, 0.0137], ["C", 0.6643, 0.1656, 0.0144], ["C", 0.8323, 0.4991, 0.0132], ["C", 0.9999, 0.8339, 0.0123], ["C", 0.9964, 0.3302, 0.0138], ["Si", 0.1648, 0.6662, 0.0564], ["Si", 0.3329, 0.0008, 0.0556], ["Si", 0.1659, 0.1662, 0.0554], ["Si", 0.3336, 0.4994, 0.0571], ["Si", 0.5005, 0.8338, 0.0573], ["Si", 0.5002, 0.3335, 0.0556], ["Si", 0.668, 0.6662, 0.0558], ["Si", 0.8333, 0.9989, 0.0557], ["Si", 0.6661, 0.167, 0.056], ["Si", 0.8328, 0.4995, 0.0553], ["Si", 0.9999, 0.8339, 0.055], ["Si", 0.9985, 0.3322, 0.0557], ["C", 0.1667, 0.5, 0.0699], ["C", 0.3333, 0.8333, 0.0699], ["C", 0.1667, 1.0, 0.0699], ["C", 0.3333, 0.3333, 0.0699], ["C", 0.5, 0.6667, 0.0699], ["C", 0.5, 0.1667, 0.0699], ["C", 0.6667, 0.5, 0.0699], ["C", 0.8333, 0.8333, 0.0699], ["C", 0.6667, 1.0, 0.0699], ["C", 0.8333, 0.3333, 0.0699], ["C", 0.0, 0.6667, 0.0699], ["C", 0.0, 0.1667, 0.0699], ["Si", 0.1667, 0.5, 0.1121], ["Si", 0.3333, 0.8333, 0.1121], ["Si", 0.1667, 1.0, 0.1121], ["Si", 0.3333, 0.3333, 0.1121], ["Si", 0.5, 0.6667, 0.1121], ["Si", 0.5, 0.1667, 0.1121], ["Si", 0.6667, 0.5, 0.1121], ["Si", 0.8333, 0.8333, 0.1121], ["Si", 0.6667, 1.0, 0.1121], ["Si", 0.8333, 0.3333, 0.1121], ["Si", 0.0, 0.6667, 0.1121], ["Si", 0.0, 0.1667, 0.1121], ["C", 0.1667, 0.6667, 0.1261], ["C", 0.3333, 0.0, 0.1261], ["C", 0.1667, 0.1667, 0.1261], ["C", 0.3333, 0.5, 0.1261], ["C", 0.5, 0.8333, 0.1261], ["C", 0.5, 0.3333, 0.1261], ["C", 0.6667, 0.6667, 0.1261], ["C", 0.8333, 0.0, 0.1261], ["C", 0.6667, 0.1667, 0.1261], ["C", 0.8333, 0.5, 0.1261], ["C", 0.0, 0.8333, 0.1261], ["C", 0.0, 0.3333, 0.1261], ["Si", 0.1667, 0.6667, 0.1681], ["Si", 0.3333, 0.0, 0.1681], ["Si", 0.1667, 0.1667, 0.1681], ["Si", 0.3333, 0.5, 0.1681], ["Si", 0.5, 0.8333, 0.1681], ["Si", 0.5, 0.3333, 0.1681], ["Si", 0.6667, 0.6667, 0.1681], ["Si", 0.8333, 0.0, 0.1681], ["Si", 0.6667, 0.1667, 0.1681], ["Si", 0.8333, 0.5, 0.1681], ["Si", 0.0, 0.8333, 0.1681], ["Si", 0.0, 0.3333, 0.1681], ["C", 1.0, 0.5, 0.182], ["C", 0.1667, 0.8333, 0.182], ["C", 0.0, 0.0, 0.182], ["C", 0.1667, 0.3333, 0.182], ["C", 0.3333, 0.6667, 0.182], ["C", 0.3333, 0.1667, 0.182], ["C", 0.5, 0.5, 0.182], ["C", 0.6667, 0.8333, 0.182], ["C", 0.5, 1.0, 0.182], ["C", 0.6667, 0.3333, 0.182], ["C", 0.8333, 0.6667, 0.182], ["C", 0.8333, 0.1667, 0.182], ["Si", 1.0, 0.5, 0.2241], ["Si", 0.1667, 0.8333, 0.2241], ["Si", 0.0, 0.0, 0.2241], ["Si", 0.1667, 0.3333, 0.2241], ["Si", 0.3333, 0.6667, 0.2241], ["Si", 0.3333, 0.1667, 0.2241], ["Si", 0.5, 0.5, 0.2241], ["Si", 0.6667, 0.8333, 0.2241], ["Si", 0.5, 1.0, 0.2241], ["Si", 0.6667, 0.3333, 0.2241], ["Si", 0.8333, 0.6667, 0.2241], ["Si", 0.8333, 0.1667, 0.2241], ["C", 0.1667, 0.6667, 0.2382], ["C", 0.3333, 0.0, 0.2382], ["C", 0.1667, 0.1667, 0.2382], ["C", 0.3333, 0.5, 0.2382], ["C", 0.5, 0.8333, 0.2382], ["C", 0.5, 0.3333, 0.2382], ["C", 0.6667, 0.6667, 0.2382], ["C", 0.8333, 0.0, 0.2382], ["C", 0.6667, 0.1667, 0.2382], ["C", 0.8333, 0.5, 0.2382], ["C", 0.0, 0.8333, 0.2382], ["C", 0.0, 0.3333, 0.2382], ["H", 0.1667, 0.6667, 0.262], ["H", 0.3333, 0.0, 0.262], ["H", 0.1667, 0.1667, 0.262], ["H", 0.3333, 0.5, 0.262], ["H", 0.5, 0.8333, 0.262], ["H", 0.5, 0.3333, 0.262], ["H", 0.6667, 0.6667, 0.262], ["H", 0.8333, 0.0, 0.262], ["H", 0.6667, 0.1667, 0.262], ["H", 0.8333, 0.5, 0.262], ["H", 0.0, 0.8333, 0.262], ["H", 0.0, 0.3333, 0.262], ["O", 0.7766, 0.6049, 0.6989], ["Y", 0.4659, 0.6829, 0.8056], ["Y", 0.2558, 0.7044, 0.8649], ["O", 0.6644, 0.3292, 0.963], ["O", 0.5447, 0.8923, 0.8369], ["O", 0.6659, 0.837, 0.6463], ["Y", 0.0453, 0.5115, 0.8048], ["O", 0.09, 0.9234, 0.699], ["O", 0.8334, 0.6596, 0.9611], ["Y", 0.0521, 0.663, 0.9299], ["O", 0.5049, 0.6195, 0.7587], ["O", 0.1777, 0.8372, 0.646], ["O", 0.8421, 0.6818, 0.6442], ["O", 0.3643, 0.2867, 0.7066], ["Y", 0.3708, 0.0241, 0.9341], ["O", 0.1785, 0.3572, 0.9645], ["O", 0.9776, 0.2465, 0.8057], ["Y", 0.6955, 0.0789, 0.6776], ["Y", 0.6036, 0.3932, 0.8047], ["O", 0.3006, 0.5324, 0.7075], ["Y", 0.1604, 0.1629, 0.6788], ["O", 0.108, 0.9599, 0.8058], ["Y", 0.7238, 0.0701, 0.8081], ["O", 0.1194, 0.1606, 0.7556], ["O", 0.3667, 0.821, 0.7012], ["O", 0.882, 0.8228, 0.8546], ["O", 0.6854, 0.3818, 0.7582], ["O", 0.8353, 0.4826, 0.9095], ["Y", 0.9798, 0.2483, 0.7489], ["Y", 0.5629, 0.1437, 0.7494], ["O", 0.362, 0.4163, 0.9105], ["O", 0.5767, 0.1504, 0.9084], ["O", 0.9943, 0.9977, 0.6469], ["O", 0.2732, 0.6967, 0.9154], ["O", 0.5068, 0.9933, 0.647], ["O", 0.1761, 0.8377, 0.9622], ["O", 0.2551, 0.6892, 0.814], ["O", 0.5804, 0.3365, 0.8524], ["O", 0.5087, 0.5148, 0.6491], ["O", 0.6256, 0.835, 0.9064], ["Y", 0.8638, 0.7728, 0.8059], ["Y", 0.124, 0.9562, 0.8644], ["O", 0.3308, 0.1696, 0.9626], ["Y", 0.9974, 0.2665, 0.8627], ["O", 0.007, 0.2285, 0.7017], ["Y", 0.6518, 0.4938, 0.9342], ["Y", 0.0017, 0.6732, 0.6733], ["O", 0.331, 0.0165, 0.7557], ["O", 0.9988, 0.014, 0.9618], ["Y", 0.2527, 0.6808, 0.7396], ["Y", 0.1611, 0.1911, 0.805], ["O", 0.9867, 0.4833, 0.9619], ["Y", 0.1055, 0.4364, 0.6771], ["Y", 0.7956, 0.2797, 0.9302], ["O", 0.6718, 0.3307, 0.6465], ["Y", 0.5522, 0.1173, 0.8607], ["O", 0.4085, 0.6117, 0.8579], ["Y", 0.3336, 0.9195, 0.8005], ["Y", 0.3454, 0.9894, 0.6794], ["O", 0.9521, 0.1856, 0.9095], ["Y", 0.3407, 0.4062, 0.7447], ["Y", 0.8271, 0.5748, 0.8658], ["Y", 0.5692, 0.3867, 0.6793], ["O", 0.3025, 0.6396, 0.6456], ["O", 0.8612, 0.7875, 0.7549], ["O", 0.0594, 0.487, 0.8533], ["O", 0.6465, 0.5864, 0.89], ["O", 0.4977, 0.9842, 0.9649], ["O", 0.2118, 0.0507, 0.9065], ["O", 0.0281, 0.5546, 0.7107], ["Y", 0.8636, 0.5835, 0.7411], ["O", 0.999, 0.5087, 0.6452], ["O", 0.1774, 0.2135, 0.8538], ["Y", 0.1072, 0.9444, 0.7493], ["O", 0.1587, 0.4631, 0.7644], ["O", 0.501, 0.5166, 0.964], ["O", 0.6241, 0.6032, 0.8247], ["O", 0.6835, 0.8814, 0.7023], ["Y", 0.6538, 0.7812, 0.8625], ["Y", 0.4436, 0.6486, 0.9286], ["O", 0.8149, 0.1475, 0.9646], ["O", 0.4632, 0.8468, 0.7708], ["O", 0.8579, 0.5547, 0.8139], ["O", 0.3174, 0.9456, 0.8512], ["O", 0.7731, 0.1655, 0.853], ["O", 0.0865, 0.7147, 0.7643], ["O", 0.3364, 0.1632, 0.6486], ["O", 0.0584, 0.7317, 0.8818], ["O", 0.8512, 0.1831, 0.6456], ["Y", 0.8295, 0.8302, 0.6765], ["O", 0.1723, 0.3235, 0.6462], ["Y", 0.1813, 0.2166, 0.9311], ["Y", 0.8043, 0.9735, 0.9362], ["Y", 0.4284, 0.4202, 0.8656], ["O", 0.7301, 0.8724, 0.7989], ["O", 0.5665, 0.1606, 0.7004], ["O", 0.3796, 0.3518, 0.7944], ["Y", 0.4632, 0.7029, 0.6779], ["Y", 0.67, 0.8438, 0.7506], ["O", 0.554, 0.1406, 0.8031], ["O", 0.6386, 0.8119, 0.9648], ["O", 0.7475, 0.098, 0.7556]]}, "definitions": "The barrier for holes is the channel's valence edge less the insulator's, and that for electrons is the insulator's conduction edge less the channel's. By our own rule, the glass's valence edge passes over one filled level for every 20 anions, which in oxides usually puts it 0.2 to 0.7 eV under the highest, and with nitrogen can put it further. Its conduction edge passes over up to as many empty levels that are spread over fewer than ten atoms.", "notes_on_the_results": {"known_limit": "Against 12 measured cases on GaN and SiC, ten of this method's conduction edges were within about 0.8 eV, as often high as low. MgO's was about 3 eV too low, and that of an oxide of Al and Ti 1.5 eV too high. So a change in the barrier for electrons between insulators was no better than predicting none. "}, "run_times": ["r²SCAN and HSE06 on the channel's crystal (8 atoms): 8 s on 16 vCPUs (Intel Xeon).", "melt, quench and vibrations of the glass with PET-MAD, 6 runs (100 atoms): 794 to 1,457 s each on 4 vCPUs (AMD EPYC, Intel Xeon).", "r²SCAN relaxation of the glass in the DFT code, 6 runs (100 atoms): 71 to 793 s each on 16 vCPUs (AMD EPYC, Intel Xeon).", "levels of the glass in the DFT code, once with HSE06 and twice with dielectric-dependent PBE0, 6 runs (100 atoms): 268 to 374 s each on 16 vCPUs (AMD EPYC, Intel Xeon).", "melt and quench of the insulator on the channel with PET-MAD, 10 runs (270 atoms): 804 to 2,612 s each on 16 vCPUs (AMD EPYC, Intel Xeon).", "r²SCAN relaxation of the stack in the DFT code, 10 runs (366 atoms): 204 to 384 s each on 16 vCPUs (AMD EPYC, Intel Xeon)."]}